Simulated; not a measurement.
{"formula": "Tl3Bi2InS6", "space_group": "C2/m", "property": "Bader charges", "method": {"name": "r²SCAN+rVV10, with Bader's analysis of the density", "program": "our DFT code", "known_error": "In our tests on over 100 crystals, our DFT code's and VASP's mean charges of an element differed by 0.01 e in the median, and by about 0.3 e at most, in perchlorates, where our DFT code's match a calculation with all the electrons."}, "notes": ["A Bader charge is not an oxidation state: in a salt it's usually smaller, and in an alloy it also counts how the atoms share the space.", "Our own script averages the atoms' charges, and gives any maximum of the density on a bond between two like atoms of a non-metal or metalloid to those atoms.", "The values leave out spin–orbit coupling.", "The remaining notes are on the crystal's structure and ground state.", "The ground state's two gaps alone don't show whether spin–orbit coupling has inverted the bands.", "Without spin–orbit coupling, the gap in r²SCAN+rVV10 of a compound of Pb, Bi or Po can be far wider than the real one, as it is in PbTe and Bi₂Te₃.", "With spin–orbit coupling a gap in r²SCAN+rVV10 is usually too narrow, unless the bands are inverted, so it needn't be nearer the real one than the gap without."], "structure": {"cell": {"a": 6.971, "b": 12.025, "c": 7.738, "beta": 107.4}, "sites": [["Tl", "2a", 0, 0, 0], ["Tl", "4g", 0, 0.3295, 0], ["Bi", "4h", 0, 0.1664, 0.5], ["In", "2d", 0, 0.5, 0.5], ["S", "4i", 0.2551, 0, 0.7111], ["S", "8j", 0.2244, 0.3427, 0.7031]], "relaxed_in": "r²SCAN+rVV10", "starting_structure": "a calculated one from the Alexandria database"}, "values": {"mean_charges_e": {"Tl": 0.6, "Bi": 1.35, "In": 1.42, "S": -0.99}, "mean_basin_volumes_Å3": {"Tl": 29.2, "Bi": 22.0, "In": 15.5, "S": 27.1}}, "ground_state": {"method": "r²SCAN+rVV10", "program": "our DFT code", "energy_above_hull_meV_per_atom": 7, "magnetic_order": "none"}, "run_times": {"this_property": ["Our DFT code, r²SCAN+rVV10 single point with Bader charges (12 atoms, 135 k-points): 17 s on 16 vCPUs (Intel Xeon)."]}}